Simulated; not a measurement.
{"fragment": "CH3", "formula": "CH3", "covered_by": "(EtCp)*, 3 in the cell, or 1.6 a nm²", "abbreviations": {"EtCp": "ethylcyclopentadienyl, C7H9"}, "face": "Ir(211)", "about": "Part of a network of reactions for the thermal atomic layer deposition of Ir on itself. The slab was cut from the crystal at rev-vdW-DF2's lattice (a = 3.859 Å), and is 8.5 Å thick, with its lowest 50% of atoms held. It has (111) terraces three atoms wide, between (100) steps. In rev-vdW-DF2's tests of this slab with Cl, CO and an adatom, a finer k-mesh than the energies' moved an energy of adsorption by up to 0.008 eV (0.4%), a wider cell (where the site was the same) by 0.009 eV (0.5%), and more held layers by 0.02 eV (1.2%), where the percentages are of those energies' mean size.", "method": "Plane-wave PAW DFT in our DFT code. rev-vdW-DF2 made the structures and vibrations, from starts that learned potentials proposed, and r²SCAN+rVV10, optB88-vdW and RPBE are single points on those structures. optB88-vdW is close kin to rev-vdW-DF2, so their agreement shows little. RPBE has no dispersion, so it binds large fragments too weakly, to the slab and to each other. A star marks what is adsorbed. Energies are electronic, with no zero-point energy unless they say so. PET-MAD ran with D3 dispersion. The slab is Ir120, with its lowest 60 atoms held, in a cell of 1.82 nm² by 25 Å, with a dipole correction. Its k-mesh is 2×2 shifted for structures and 2×2 shifted for energies, which are extrapolated from a Gaussian smearing of 0.2 eV. Each energy had a search for lower electronic states. rev-vdW-DF2's also tested for a magnet, and the other methods have spin only where it found one. In a bond or a structure the slab's atoms are marked (s) and the layer's (l), and z is from the slab's highest atom under the layer alone. Atoms count as bonded within 1.22 times the sum of their covalent radii plus 0.1 Å, and hollows of different stacking aren't told apart. Wavenumbers are with the slab held still, so by the reduced mass the stretch of a bond to one of its atoms is too low, by up to about half where that atom is much the lighter. The layer is held still too, so the stretch of a heavy atom's bond to one of its light atoms can be several times too low. The layer's copies are spectators, and whatever the equation names is added to them. Every structure has that same count, which stay whole on the slab but are arranged anew, and its energy is taken against the layer alone, as its own search arranged it, which needn't be the lowest way. What is added can squeeze the spectators into the rest of a small cell, which can cost more than on a wide face at this coverage. Only a metal atom that is added, bare or in a complex, may bond to spectators, and not if one of its ligands is their like. Any other bond to one counts as another species, and so as another step. Whether such a layer would form, or last at a process's temperature, isn't tested here.", "the_layer_alone_in_rev-vdW-DF2": {"copies_by_their_bonds": {"C to 1 Ir (×5)": 2, "C to 1 Ir (×4)": 1}}, "known_errors": ["Against 9 binding energies of H, O and small molecules on Ru, Rh and Ir, derived from measurements, the mean absolute error was 0.33 eV (29% of the mean size) in rev-vdW-DF2, 0.49 (43%) in r²SCAN+rVV10, 0.33 (29%) in optB88-vdW and 0.29 (25%) in RPBE. In rev-vdW-DF2, all of them were too strong. RPBE's error is mostly that of NH₃ and two alkanes, which it binds too weakly or not at all. In rev-vdW-DF2, 7 differences between them of over 0.2 eV (0.61 on average) were 25% off, and 100% had the right sign. So rev-vdW-DF2 missed our pass mark (0.2 eV and 25%, with differences under 50% off and 85% right in sign). Trends between faces are barely tested. No measured case had a halogen, a precursor or a large ligand, or was on Mo or a compound.", "That check is of clean faces. Among spectators only two values were checked, water's binding among O on Ru and CO's barrier to burning among O on Rh (with 0.44 of a layer, against the measured 0.5), and the mean absolute error was 0.18 eV (20% of the mean size) in rev-vdW-DF2, 0.33 (37%) in r²SCAN+rVV10, 0.18 (21%) in optB88-vdW and 0.27 (30%) in RPBE. These are too few for a pass.", "A lower arrangement may exist. A fragment that is no step's reactant has seldom had such a start.", "Of 161 random states and tops on covered faces, a search twice as long from another seed found one lower by over 0.1 eV for 29 (18%), by 1.12 eV at most, and only a higher one for 25. It found one for 1 of the 2 that had none.", "In 14 random cases with no spin in the narrower cells, VASP's r²SCAN+rVV10 gave the saddles' heights over their two ends within 0.008 eV of this program's on average (1.0% of their mean size), and 0.04 eV at worst."], "search": "The learned potential PET-MAD relaxed 66 starts, and then 32 changes to the lowest. Some were set aside, as it bonded to a spectator (7 starts); a spectator broke up (7 starts). Another learned potential relaxed the lowest again. DFT relaxed 4 of the proposed structures.", "reaction": "CH3(g) → CH3*", "its_energy_eV": {"covered": {"rev-vdW-DF2": -2.6, "r²SCAN+rVV10": -2.61, "optB88-vdW": -2.51, "RPBE": -2.0, "range": "0.61 eV, 25% of their mean size (0.10 eV without RPBE)", "signs": "agree"}, "clean": {"rev-vdW-DF2": -2.71, "r²SCAN+rVV10": -2.73, "optB88-vdW": -2.6, "RPBE": -2.18}}, "rise_from_the_clean_face_eV": {"rev-vdW-DF2": 0.11, "r²SCAN+rVV10": 0.12, "optB88-vdW": 0.09, "RPBE": 0.18, "range": "0.09 eV, 72% of their mean size (0.03 eV without RPBE)", "signs": "agree"}, "in_rev-vdW-DF2": {"bonded": "C to 2 Ir; H to 1 Ir", "bonded_on_the_clean_face": "C to 2 Ir; H to 1 Ir", "bonds_to_the_slab_Å": {"C1–Ir(s)": [2.1, 2.36], "H3–Ir(s)": [1.88]}, "own_bonds_Å": {"C1–H2": 1.1, "C1–H3": 1.19, "C1–H4": 1.1}, "bader_charge_e": -0.2, "bader_charges_e": {"C1": -0.25, "H2": 0.03, "H3": -0.01, "H4": 0.04}, "work_function_eV": {"the_layer_alone": 4.12, "with_it": 4.02}, "wavenumbers_cm-1": "107 219 296 471 663 730 1199 1293 1461 2089 2927 3004", "to_the_nearest_spectators_Å": ["H2–H(l) 2.41", "C1–H(l) 2.89", "H3–H(l) 3.65"], "structure_Å": "C1 0.00 0.00 1.68; H2 0.94 0.40 2.09; H3 0.18 -1.17 1.75; H4 -0.84 0.10 2.39; Ir(s) -0.53 1.04 -0.06; Ir(s) 0.05 -1.58 -0.07; H(l) 3.34 0.48 1.89; H(l) 0.01 2.62 2.90; H(l) -1.62 -4.21 2.68"}, "notes": ["Some of the clean face's values are from a cell of another width."], "run_times": ["a search for a fragment's layers with the learned potential PET-MAD (280 atoms): 9,107 s on 16 vCPUs (Intel Xeon).", "anneals by molecular dynamics, and relaxations with a learned potential, and not DFT (168 atoms): 125 s on one shared H100.", "relaxations with a learned potential, and not DFT, 2 runs (168 to 172 atoms): 2 s each on one shared H100.", "rev-vdW-DF2 relaxation of a slab in our DFT code, 8 runs (168 to 172 atoms): 366 to 1,898 s each on 16 vCPUs (AMD EPYC, Intel Xeon).", "rev-vdW-DF2 single point on a slab in our DFT code, with a search for lower electronic states, 4 runs (168 to 172 atoms): 85 to 558 s each on 16 vCPUs (AMD EPYC, Intel Xeon).", "a search for a fragment's poses with the learned potential PET-MAD (124 atoms): 151 s on 16 vCPUs (AMD EPYC).", "a search for a fragment's poses among spectators with the learned potential PET-MAD (172 atoms): 597 s on 16 vCPUs (AMD EPYC).", "r²SCAN+rVV10 single point on a slab in our DFT code, with a search for lower electronic states, 2 runs (168 to 172 atoms): 400 to 577 s each on 16 vCPUs (Intel Xeon).", "optB88-vdW single point on a slab in our DFT code, with a search for lower electronic states, 2 runs (168 to 172 atoms): 128 to 319 s each on 16 vCPUs (Intel Xeon).", "RPBE single point on a slab in our DFT code, with a search for lower electronic states, 2 runs (168 to 172 atoms): 91 s each on 16 vCPUs (Intel Xeon).", "rev-vdW-DF2 force constants of an adsorbate by finite differences in our DFT code (172 atoms): 995 s on 16 vCPUs (AMD EPYC)."]}